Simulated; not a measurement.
{"formula": "SrBiGaO5", "space_group": "C2/c", "property": "band gap", "method": {"name": "HSE06, without phonons or spin–orbit coupling, but for the values that name the coupling", "program": "dft", "known_error": "In our tests on 31 oxides and halides of Zn, Cd, Ga, In, Ge, Sn or Sb, HSE06's gap was nearly always narrower than the measured one, by 0.55 eV on average."}, "notes": ["The change that spin–orbit coupling makes to the gap is from HSE06 made self-consistent with it.", "Coordinates of k are in the reciprocal axes of the conventional cell."], "structure": {"cell": {"a": 7.015, "b": 9.51, "c": 7.6, "beta": 114.2}, "sites": [["Sr", "4e", 0, 0.3388, 0.25], ["Bi", "4a", 0, 0, 0], ["Ga", "4e", 0, 0.6887, 0.25], ["O", "4e", 0, 0.083, 0.25], ["O", "8f", 0.1067, 0.2041, 0.6089], ["O", "8f", 0.1869, 0.4383, 0.9207]], "relaxed_in": "r²SCAN", "starting_structure": "a calculated one from the Alexandria database"}, "values": {"band_gap_eV": 2.52, "gap_type": "indirect", "valence_top_at": "zone-boundary point k = (0.5, 0.5, 0)", "conduction_bottom_at": "Γ", "least_direct_gap_eV": 2.6, "least_direct_gap_at": "Γ", "band_gap_with_spin_orbit_eV": 2.55, "least_direct_gap_with_spin_orbit_eV": 2.63}, "ground_state": {"method": "r²SCAN", "program": "dft", "energy_above_hull_meV_per_atom": 10, "band_gap_eV": 1.62, "band_gap_with_spin_orbit_eV": 1.65, "magnetic_order": "none"}, "run_times": {"this_property": ["HSE06 single point with band energies, 2 runs (16 atoms): 18 s (3×3×3 k-mesh, bands at 1 k-point) and 36 s (45 k-points, bands at 6 k-points) on 16 vCPUs (AMD EPYC).", "HSE06+SOC single point with band energies (16 atoms, 3×3×3 k-mesh, bands at 1 k-point): 2.5 min on 16 vCPUs (AMD EPYC).", "Together these used 54 vCPU-minutes."]}}